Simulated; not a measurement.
{"series": "Adatoms on Cu(100) with Si in a quarter of its top layer", "what_changes": "the adatom", "about": "These values are gathered from the members' own records, and the series may have further members that aren't given here. A pair of members is compared in the methods that have both. The methods disagree on it if two put it in opposite orders, each by more than any stated margin, and it's otherwise too close to tell if one is within that margin. Signs are counted likewise. A percentage is null where the mean size is within the margin. Agreement between methods doesn't show that they're right.", "quantities": [{"quantity": "barrier for hopping, in the easiest direction, in eV", "methods_and_checks": ["Plane-wave PAW in the DFT code. Sites and paths were searched on a learned potential that was corrected to each member's first method, and were converged in every semilocal one, while any hybrid's values are single points. A barrier for hopping is the highest saddle on the lowest route that was found from the adatom's lowest site to a copy of it, less that site's energy. On flat faces, mostly of metals, r²SCAN+rVV10's barriers have a median error of 26% against 87 measurements, which misses our mark of 20%. No strained, capped, alloyed or partly covered metal was among them."], "members": [{"member": "Co", "note": "Its own record lists a doubt, and the adatom is only metastable on the surface. A rearranged structure has an adsorption energy of -3.72 eV in r²SCAN+rVV10.", "r²SCAN+rVV10": 0.947, "PBEsol": 1.348, "RPBE": 1.078}, {"member": "Cu", "r²SCAN+rVV10": 0.844, "PBEsol": 0.843, "RPBE": 0.746}, {"member": "Mo", "note": "Its own record lists a doubt, and the adatom is only metastable on the surface. A rearranged structure has an adsorption energy of -3.72 eV in r²SCAN+rVV10.", "r²SCAN+rVV10": 0.759, "PBEsol": 1.053, "RPBE": 0.969}, {"member": "Ru", "note": "Its own record lists a doubt, and the adatom is only metastable on the surface. A rearranged structure has an adsorption energy of -5.42 eV in r²SCAN+rVV10.", "r²SCAN+rVV10": 1.505, "PBEsol": 1.633, "RPBE": 1.346}, {"member": "W", "note": "Its own record lists a doubt, and the adatom is only metastable on the surface. A rearranged structure has an adsorption energy of -5.55 eV in r²SCAN+rVV10.", "r²SCAN+rVV10": 1.177, "PBEsol": 1.372}], "agreement": {"margin": 0.02, "all methods": {"on_each_member's_sign": {"agree": 5, "disagree": 0}, "on_each_pair's_order": {"agree": 9, "disagree": 1}}, "PBEsol against r²SCAN+rVV10": {"on_each_member's_sign": {"agree": 5, "disagree": 0}, "on_each_pair's_order": {"agree": 9, "disagree": 1}, "mean_difference": 0.203, "mean_absolute_difference_as_percent_of_the_mean_size": 19.5, "mean_absolute_difference_in_changes_between_members_as_percent_of_their_mean_size": 53.2}, "RPBE against r²SCAN+rVV10": {"on_each_member's_sign": {"agree": 4, "disagree": 0}, "on_each_pair's_order": {"agree": 5, "disagree": 1}, "mean_difference": 0.021, "mean_absolute_difference_as_percent_of_the_mean_size": 14.7, "mean_absolute_difference_in_changes_between_members_as_percent_of_their_mean_size": 57.1}}}, {"quantity": "barrier for exchange with a surface atom, in eV", "methods_and_checks": ["Plane-wave PAW in the DFT code. Sites and paths were searched on a learned potential that was corrected to each member's first method, and were converged in every semilocal one, while any hybrid's values are single points. In an exchange the adatom takes a surface atom's place, and that atom becomes the adatom. On flat faces, mostly of metals, r²SCAN+rVV10's barriers have a median error of 26% against 87 measurements, which misses our mark of 20%. No strained, capped, alloyed or partly covered metal was among them."], "members": [{"member": "Co", "note": "Its own record lists a doubt, and the adatom is only metastable on the surface. A rearranged structure has an adsorption energy of -3.72 eV in r²SCAN+rVV10.", "r²SCAN+rVV10": 0.31, "PBEsol": 0.12, "RPBE": 0.045}, {"member": "Cu", "r²SCAN+rVV10": 0.306, "PBEsol": 0.315, "RPBE": 0.137}, {"member": "Mo", "note": "Its own record lists a doubt, and the adatom is only metastable on the surface. A rearranged structure has an adsorption energy of -3.72 eV in r²SCAN+rVV10.", "r²SCAN+rVV10": 0.332, "PBEsol": 0.121, "RPBE": 0.046}, {"member": "Ru", "note": "Its own record lists a doubt, and the adatom is only metastable on the surface. A rearranged structure has an adsorption energy of -5.42 eV in r²SCAN+rVV10.", "r²SCAN+rVV10": 0.181, "PBEsol": 0.124, "RPBE": 0.047}, {"member": "W", "note": "Its own record lists a doubt, and the adatom is only metastable on the surface. A rearranged structure has an adsorption energy of -5.55 eV in r²SCAN+rVV10.", "r²SCAN+rVV10": 0.061, "PBEsol": 0.03}], "agreement": {"margin": 0.02, "all methods": {"on_each_member's_sign": {"agree": 5, "disagree": 0}, "on_each_pair's_order": {"agree": 5, "disagree": 1, "too_close_to_tell": 4}}, "PBEsol against r²SCAN+rVV10": {"on_each_member's_sign": {"agree": 5, "disagree": 0}, "on_each_pair's_order": {"agree": 5, "disagree": 1, "too_close_to_tell": 4}, "mean_difference": -0.096, "mean_absolute_difference_as_percent_of_the_mean_size": 41.8, "mean_absolute_difference_in_changes_between_members_as_percent_of_their_mean_size": 89.3}, "RPBE against r²SCAN+rVV10": {"on_each_member's_sign": {"agree": 4, "disagree": 0}, "on_each_pair's_order": {"agree": 1, "disagree": 1, "too_close_to_tell": 4}, "mean_difference": -0.214, "mean_absolute_difference_as_percent_of_the_mean_size": 75.6, "mean_absolute_difference_in_changes_between_members_as_percent_of_their_mean_size": 120.8}}}, {"quantity": "adsorption energy, in eV", "methods_and_checks": ["Plane-wave PAW in the DFT code. Sites and paths were searched on a learned potential that was corrected to each member's first method, and were converged in every semilocal one, while any hybrid's values are single points. An adsorption energy is from the clean slab and the free atom, and is negative where the atom binds. Against 26 measured adsorption energies of metal atoms, nearly all on metals, r²SCAN+rVV10's median error is 26% (0.53 eV; always guessing the measured median gives 15%), and it binds too strongly in 21. That misses our mark of 10%."], "members": [{"member": "Co", "note": "Its own record lists a doubt, and the adatom is only metastable on the surface. A rearranged structure has an adsorption energy of -3.72 eV in r²SCAN+rVV10.", "r²SCAN+rVV10": -3.476, "PBEsol": -4.047, "RPBE": -2.919}, {"member": "Cu", "r²SCAN+rVV10": -3.381, "PBEsol": -3.375, "RPBE": -2.549}, {"member": "Mo", "note": "Its own record lists a doubt, and the adatom is only metastable on the surface. A rearranged structure has an adsorption energy of -3.72 eV in r²SCAN+rVV10.", "r²SCAN+rVV10": -2.76, "PBEsol": -3.426, "RPBE": -2.503}, {"member": "Ru", "note": "Its own record lists a doubt, and the adatom is only metastable on the surface. A rearranged structure has an adsorption energy of -5.42 eV in r²SCAN+rVV10.", "r²SCAN+rVV10": -4.369, "PBEsol": -5.307, "RPBE": -4.029}, {"member": "W", "note": "Its own record lists a doubt, and the adatom is only metastable on the surface. A rearranged structure has an adsorption energy of -5.55 eV in r²SCAN+rVV10.", "r²SCAN+rVV10": -3.704, "PBEsol": -4.527}], "agreement": {"margin": 0.02, "all methods": {"on_each_member's_sign": {"agree": 5, "disagree": 0}, "on_each_pair's_order": {"agree": 9, "disagree": 1}}, "PBEsol against r²SCAN+rVV10": {"on_each_member's_sign": {"agree": 5, "disagree": 0}, "on_each_pair's_order": {"agree": 9, "disagree": 1}, "mean_difference": -0.598, "mean_absolute_difference_as_percent_of_the_mean_size": 17.0, "mean_absolute_difference_in_changes_between_members_as_percent_of_their_mean_size": 60.4}, "RPBE against r²SCAN+rVV10": {"on_each_member's_sign": {"agree": 4, "disagree": 0}, "on_each_pair's_order": {"agree": 6, "disagree": 0}, "mean_difference": 0.496, "mean_absolute_difference_as_percent_of_the_mean_size": 14.2, "mean_absolute_difference_in_changes_between_members_as_percent_of_their_mean_size": 39.5}}}]}